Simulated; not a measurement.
{"formula": "Ca2Cu5Ga5", "space_group": "Pmmm", "property": "plasma frequency and Fermi velocity", "method": {"name": "r²SCAN", "program": "The DFT code and BoltzTraP2 26.3.1", "known_error": "In our tests on 28 metals, its plasma frequencies missed the measured ones by 13% in the median and were mostly too high, most of all in the magnets Fe and FeSn, at 1.7 and 2.6 times the measured."}, "notes": ["BoltzTraP2 interpolated the bands from 3196 irreducible k-points. The sums over the Fermi surface are at 300 K, without spin–orbit coupling. The plasma frequency is Drude's, unscreened. All electrons are taken to have one mean free path λ, which isn't calculated. Correlations that make electrons heavier are left out."], "structure": {"cell": {"a": 3.999, "b": 5.246, "c": 9.329}, "sites": [["Ca", "1a", 0, 0, 0], ["Ca", "1g", 0, 0.5, 0.5], ["Cu", "1d", 0.5, 0, 0.5], ["Cu", "4v", 0.5, 0.2471, 0.2518], ["Ga", "1f", 0.5, 0.5, 0], ["Ga", "2q", 0, 0, 0.3344], ["Ga", "2r", 0, 0.5, 0.1857]], "relaxed_in": "r²SCAN", "starting_structure": "a calculated one from the Alexandria database"}, "values": {"plasma_frequency_eV": 5.16, "rms_fermi_velocity_1e5_m_per_s": 7.32, "resistivity_times_mean_free_path_1e-16_ohm_m2": 14.7, "lowest_plasma_frequency_eV": 4.5, "highest_plasma_frequency_eV": 6.21, "resistivity_times_mean_free_path_along_best_axis_1e-16_ohm_m2": 11.5, "resistivity_times_mean_free_path_along_worst_axis_1e-16_ohm_m2": 17.2}, "ground_state": {"method": "r²SCAN", "program": "dft", "energy_above_hull_meV_per_atom": 52, "magnetic_order": "none"}, "notes_on_the_results": {"notes": ["The plasma frequency is 6.21 eV along a, 4.61 along c and 4.50 along b, with a root mean square of 5.16. On their own k-mesh, these sums have 0.31 states per eV and atom at the Fermi level.", "The resistivity times λ is 11.5 × 10⁻¹⁶ Ω m² along a, 16.9 along c and 17.2 along b, with a harmonic mean of 14.7."]}, "run_times": {"this_property": ["r²SCAN single point with band energies, 12 runs (12 atoms, 210 k-points): from 10 s (bands at 180 k-points) to 33 s (bands at 1,065 k-points) on 16 vCPUs (AMD EPYC), summing to 4.5 min.", "BoltzTraP2, band interpolation and Boltzmann transport, 4 runs (12 atoms, 8 bands): from 9 s (80 irreducible k-points) to 16 s (1,188 irreducible k-points) on 4 vCPUs (Intel Xeon), summing to 47 s.", "BoltzTraP2, band interpolation and Boltzmann transport (12 atoms, 8 bands, 3,196 irreducible k-points): 39 s on 32 vCPUs (Intel Xeon).", "Together these used 96 vCPU-minutes."]}}